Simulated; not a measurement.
{"formula": "Nb2PtGa3", "space_group": "P6_3/mmc", "property": "surface energy and work function", "of": {"face": "(1 0 -1 0)", "termination": "Nb2Ga, with 2 Ga at 0.74 Å beneath it as cut"}, "method": {"name": "r²SCAN on a slab", "program": "dft", "known_error": "In our r²SCAN tests, work functions were 0.2 eV too low on average and up to 0.7 (37 faces of 16 crystals), and five elements' mean surface energies within 21% of measurement; compounds' are untested."}, "notes": ["The surface stress is rough: in our test on one face of a metal, it went from 0.8 to 1.9 N/m with the mesh and the thickness.", "The cut breaks 28.9 Nb–Ga (2.95 to 2.97 Å), 9.6 Ga–Ga (2.48 Å), 9.6 Nb–Nb (3.21 Å) and 9.6 Nb–Pt (3.04 Å) bonds per nm², for the two new faces together.", "The slab is bare and stoichiometric. A learned potential (PET-OMat) chose its cut and starting positions, from which r²SCAN relaxed it. A reconstruction may have been missed, and no other thickness was tried.", "The values leave out spin–orbit coupling."], "structure": {"cell": {"a": 5.171, "c": 8.029}, "sites": [["Nb", "4f", "1/3", "2/3", 0.0742], ["Pt", "2a", 0, 0, 0], ["Ga", "6h", 0.8267, 0.6534, 0.25]], "relaxed_in": "r²SCAN", "starting_structure": "a calculated one from the Alexandria database", "slab": {"atoms": 36, "thickness_A": 13.4, "surface_cell": {"a": 5.17, "b": 8.03, "gamma": 90.0}}}, "values": {"surface_energy_J_per_m2": 1.74, "work_function_eV": 4.12, "tensile_surface_stress_averaged_over_directions_N_per_m": 1.2, "outer_atoms_move_out_from_slab_middle_A": {"Nb": -0.35, "Ga": 0.19}}, "ground_state": {"method": "r²SCAN", "program": "dft", "energy_above_hull_meV_per_atom": 0, "magnetic_order": "none"}, "run_times": {"this_property": ["The learned potential PET-OMat, first guess at the structure, which DFT may not use (12 atoms): 12 s on 4 vCPUs (AMD EPYC).", "The learned potential PET-OMat, screening and relaxations of candidate slabs, 3 runs (at most 112 atoms): from 51 s (1 face) to 5.3 min (12 faces) on 16 vCPUs (AMD EPYC), summing to 7.8 min.", "r²SCAN relaxation in a fixed cell, 5 runs (cell with vacuum): from 35 s (24 atoms, 49 k-points, 6 steps) to 3.8 min (36 atoms, 28 k-points, 7 steps) on 16 vCPUs (Intel Xeon), summing to 11 min.", "r²SCAN single point, 9 runs: from 27 s (12 atoms, 1,122 k-points) to 8.8 min (72 atoms, 36 k-points, cell with vacuum) on 16 vCPUs, summing to 17 min.", "r²SCAN single point (12 atoms, 1,089 k-points): 42 s on 4 vCPUs (Intel Xeon).", "Together these used 9.6 vCPU-hours.", "These runs were for 5 cuts of its faces together."]}}